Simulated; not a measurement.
{"formula": "Rb2TcF6", "space_group": "P-3m1", "property": "electric field gradients and quadrupole couplings", "method": {"name": "r²SCAN", "program": "dft", "known_error": "In our tests on 74 crystals, none a known magnet or with a U, 83 quadrupole couplings lay typically 10% from the measured ones, but small ones can be far off, and in four salts with nearly degenerate d orbitals Fe's Mössbauer splittings were mostly 1.6 to 3 times too large."}, "notes": ["The gradients are for atoms at rest. Vzz is the tensor's principal value of largest size. A coupling is the size of eQVzz/h, for the isotope's tabulated quadrupole moment Q (Stone, IAEA, INDC(NDS)-0833, 2021).", "The gradients are those of the magnetic state, whose order, uneven filling of the orbitals or slight distortion can give a site a gradient or an asymmetry that the structure's symmetry forbids. Where it makes a site's atoms differ, the largest is given. An NQR line leaves out the hyperfine field of that order, which would split it.", "The remaining notes are on the crystal's structure and ground state.", "r²SCAN can choose the wrong magnetic order, or give one to a crystal that really has none."], "caution": "The crystal's structure or ground state is in some doubt; see the notes after the results.", "structure": {"cell": {"a": 5.981, "c": 4.759}, "sites": [["Rb", "2d", "1/3", "2/3", 0.2944], ["Tc", "1a", 0, 0, 0], ["F", "6i", 0.157, 0.843, 0.776]], "relaxed_in": "r²SCAN", "starting_structure": "a measured one from the Crystallography Open Database"}, "values": {"sites": {"Rb": {"Vzz_1e21_V_per_m2": -0.31, "asymmetry": 0.0, "Vzz_axis": "along c", "isotope": "87Rb", "quadrupole_coupling_size_MHz": 1.01, "highest_NQR_line_MHz": 0.506}, "Tc": {"Vzz_1e21_V_per_m2": 1.94, "asymmetry": 0.0, "isotope": "99Tc", "quadrupole_coupling_size_MHz": 6.04, "highest_NQR_line_MHz": 1.01}, "F": {"Vzz_1e21_V_per_m2": 10.4, "asymmetry": 0.08}}}, "ground_state": {"method": "r²SCAN", "program": "dft", "energy_above_hull_meV_per_atom": 0, "magnetic_order": "antiferromagnetic"}, "notes_on_the_results": {"notes": ["The remaining notes are on the crystal's structure and ground state.", "Without a U, the gap in r²SCAN of a compound with moments on an open d shell can be several times too narrow."]}, "run_times": {"this_property": ["r²SCAN single point with electric field gradients (18 atoms, 192 k-points, spin-polarised): 16 s on 16 vCPUs (AMD EPYC)."]}}